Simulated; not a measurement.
{"formula": "Cr5Se6", "space_group": "P-31c", "property": "band gap", "method": {"name": "HSE06, without phonons or spin–orbit coupling", "program": "dft", "known_error": "In our tests HSE06 and r²SCAN disagreed on which magnets are half-metals, as on Co₂MnSi and Co₂FeSi, and we have no test of one spin's gap against measurement."}, "notes": ["HSE06 exaggerates a metal's splitting of the spins, and can make a half-metal of one that really has no such gap, or no moments.", "The calculation keeps the crystal's symmetry, so it could miss a gap that needs orbitals or charges to order, or atoms to pair.", "The remaining notes are on the crystal's structure and ground state.", "Without a U, r²SCAN can turn an insulating sulfide or selenide with moments into a metal, as r²SCAN did GaV₄S₈ in our tests, though most such metals had no gap in HSE06 either.", "r²SCAN can give a metal moments that are too large, or that the real one lacks, and can choose the wrong order.", "r²SCAN's large moments on Cr made several metals' volumes over 5% too large in our tests.", "r²SCAN puts the magnetic metals Cr, Fe and Co too low in energy beside many of their compounds, so this crystal's energy above the hull may be too high."], "caution": "The crystal's structure or ground state is in some doubt; see the notes after the results.", "structure": {"cell": {"a": 6.43, "c": 12.176}, "sites": [["Cr", "2a", 0, 0, 0.25], ["Cr", "2b", 0, 0, 0], ["Cr", "2c", "1/3", "2/3", 0.25], ["Cr", "4f", "1/3", "2/3", 0.5096], ["Se", "12i", 0.0107, 0.3375, 0.1205]], "relaxed_in": "r²SCAN", "starting_structure": "a guess, made by putting other elements into another crystal's structure, and relaxing or resizing it with learned potentials"}, "values": {"band_gap_eV": 0.0, "gap_of_one_spin_eV": 2.61}, "ground_state": {"method": "r²SCAN", "program": "dft", "energy_above_hull_meV_per_atom": 3, "band_gap_eV": 0.0, "magnetic_order": "ferromagnetic"}, "notes_on_the_results": {"notes": ["It is a half-metal in HSE06: the minority spin has a gap of 2.61 eV, with the Fermi level about 1.5 eV above the gap's lower edge.", "In r²SCAN it is a half-metal too.", "The remaining notes are on the crystal's structure and ground state.", "The Cr ions lie on a symmetry axis and, by a rough count from the net moment, may have their d level partly filled, and no run started from a Jahn–Teller distortion that alternates from ion to ion. So r²SCAN could have missed a gap that needs such a distortion, or an order of the orbitals or charges."]}, "run_times": {"this_property": ["HSE06 single point with band energies, 2 runs (22 atoms, 48 k-points, bands at 10 k-points, spin-polarised): 3.4 to 3.5 min each on 32 vCPUs (Intel Xeon).", "PBEsol+U single point, 6 runs (22 atoms, 12 k-points, spin-polarised): 17 to 27 s each on 4 vCPUs, summing to 2.3 min.", "PBEsol+U search for the lowest filling of the orbitals (22 atoms, 12 k-points, spin-polarised, light settings): 6.2 min on 4 vCPUs (AMD EPYC).", "Together these used 4.2 vCPU-hours."]}}